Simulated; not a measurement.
{"formula": "VWIr6", "space_group": "P-6m2", "property": "orbital make-up of the electronic states", "method": {"name": "r²SCAN, with Löwdin's projections of the states", "program": "our DFT code", "known_error": "In our tests on 61 crystals, our DFT code and VASP agreed within 0.05 eV on a centre and 1 point on a share nine times in ten, but another choice of orbitals often changes a share by 10 to 60% of itself, and typically moves a centre by 0.1 eV, or by 0.3 for an early metal's d and 0.7 for a metal's p."}, "notes": ["Our DFT code projects the states on free atoms' orbitals, made orthogonal by Löwdin's method, and our own script averages over energy, so counts and shares are approximate.", "A shell's centre is the mean energy of the middle 80% of its filled states, over all its element's atoms, and its marks are the means around their 10% and 90% points. Its count includes its share of the bonds, so a formally empty shell has one too.", "Energies are from the Fermi level, and states are counted down to −12 eV, or −17 for V 3d and W 5d. A shell may have gaps between its marks, so its centre is a mean and needn't be a level. Weight in a distant band can pull a mark far out, and the centre too.", "Densities of states are of both spins, and are converged to about 5%, except beside narrow peaks and in dips. Those at the Fermi level are averaged over about 0.1 eV, so beside a steep edge they take in its tail.", "The rest of the states lies in shells that aren't named, such as most elements' outer s, or in no orbital, as between the atoms. Most metals' empty p shells aren't projected on, so their neighbours' counts and shares take in part of that weight.", "These states are calculated without spin–orbit coupling, which would split Ir 5d and W 5d."], "structure": {"cell": {"a": 5.47, "c": 4.361}, "sites": [["V", "1a", 0, 0, 0], ["W", "1d", "1/3", "2/3", 0.5], ["Ir", "3j", 0.5007, 0.4993, 0], ["Ir", "3k", 0.8343, 0.1657, 0.5]], "relaxed_in": "r²SCAN", "starting_structure": "a calculated one from the Open Quantum Materials Database"}, "values": {"filled_shells": {"V 3d": {"electrons_per_atom": 3.8, "centre_eV": -2.65, "lower_mark_eV": -6.1, "upper_mark_eV": -0.9}, "W 5d": {"electrons_per_atom": 4.8, "centre_eV": -4.07, "lower_mark_eV": -7.2, "upper_mark_eV": -1.3}, "Ir 5d": {"electrons_per_atom": 7.8, "centre_eV": -4.07, "lower_mark_eV": -6.8, "upper_mark_eV": -1.3}}, "states_at_the_fermi_level_per_eV_per_atom": 0.48, "mean_states_per_eV_per_atom_in_ranges_from_the_fermi_level": {"−1.5 to 0 eV": 0.71, "−0.3 to 0 eV": 0.4, "0 to 0.3 eV": 0.53, "0 to 1.5 eV": 1.03}, "shares_at_the_fermi_level_percent": {"Ir 5d": 65, "V 3d": 18, "W 5d": 10, "the rest": 7}, "states_at_the_fermi_level_per_eV_per_atom_of_its_element": {"V 3d": 0.69, "W 5d": 0.39, "Ir 5d": 0.42}}, "ground_state": {"method": "r²SCAN", "program": "our DFT code", "energy_above_hull_meV_per_atom": 0, "magnetic_order": "none"}, "notes_on_the_results": {"notes": ["Within 1.5 eV of the Fermi level the density of states, per eV and atom and averaged over about 0.1 eV, is highest (1.53) at +0.90 eV. Within 1.5 eV of the Fermi level it is lowest (0.36) at −0.30 eV."]}, "run_times": {"this_property": ["Our DFT code, r²SCAN single point with density of states (8 atoms, 8×8×8 k-mesh, 2,940-point k-mesh for the density of states): 70 s on 4 vCPUs (AMD EPYC)."]}}